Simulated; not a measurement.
{"formula": "RhPt2Zn", "space_group": "P4/mmm", "property": "orbital make-up of the electronic states", "method": {"name": "r²SCAN, with Löwdin's projections of the states", "program": "our DFT code", "known_error": "In our tests on 61 crystals, our DFT code and VASP agreed within 0.05 eV on a centre and 1 point on a share nine times in ten, but another choice of orbitals often changes a share by 10 to 60% of itself, and typically moves a centre by 0.1 eV, or by 0.3 for an early metal's d and 0.7 for a metal's p."}, "notes": ["Our DFT code projects the states on free atoms' orbitals, made orthogonal by Löwdin's method, and our own script averages over energy, so counts and shares are approximate.", "A shell's centre is the mean energy of the middle 80% of its filled states, over all its element's atoms, and its marks are the means around their 10% and 90% points. Its count includes its share of the bonds, so a formally empty shell has one too.", "In our tests against measurement (in arXiv:1505.05245 and arXiv:2007.11150), r²SCAN put the d states of Zn and Cd 1.6 to 3.2 eV too high.", "Energies are from the Fermi level, and states are counted down to −12 eV, or −17 for Zn 3d. A shell may have gaps between its marks, so its centre is a mean and needn't be a level. Weight in a distant band can pull a mark far out, and the centre too.", "Densities of states are of both spins, and are converged to about 5%, except beside narrow peaks and in dips. Those at the Fermi level are averaged over about 0.1 eV, so beside a steep edge they take in its tail.", "The rest of the states lies in shells that aren't named, such as most elements' outer s, or in no orbital, as between the atoms. Most metals' empty p shells aren't projected on, so their neighbours' counts and shares take in part of that weight.", "These states are calculated without spin–orbit coupling, which would split Pt 5d."], "structure": {"cell": {"a": 3.83, "c": 3.928}, "sites": [["Rh", "1a", 0, 0, 0], ["Pt", "2e", 0, 0.5, 0.5], ["Zn", "1c", 0.5, 0.5, 0]], "relaxed_in": "r²SCAN", "starting_structure": "a calculated one from the Alexandria database"}, "values": {"filled_shells": {"Rh 4d": {"electrons_per_atom": 8.4, "centre_eV": -2.37, "lower_mark_eV": -5.4, "upper_mark_eV": -0.6}, "Pt 5d": {"electrons_per_atom": 9.0, "centre_eV": -3.54, "lower_mark_eV": -6.0, "upper_mark_eV": -1.1}, "Zn 3d": {"electrons_per_atom": 10.0, "centre_eV": -7.22, "lower_mark_eV": -7.5, "upper_mark_eV": -6.0}}, "states_at_the_fermi_level_per_eV_per_atom": 0.71, "mean_states_per_eV_per_atom_in_ranges_from_the_fermi_level": {"−1.5 to 0 eV": 1.22, "−0.3 to 0 eV": 0.62, "0 to 0.3 eV": 0.83, "0 to 1.5 eV": 0.51}, "shares_at_the_fermi_level_percent": {"Pt 5d": 41, "Rh 4d": 32, "Zn 3d": 1, "the rest": 26}, "states_at_the_fermi_level_per_eV_per_atom_of_its_element": {"Rh 4d": 0.92, "Pt 5d": 0.59, "Zn 3d": 0.021}}, "ground_state": {"method": "r²SCAN", "program": "our DFT code", "energy_above_hull_meV_per_atom": 37, "magnetic_order": "none"}, "notes_on_the_results": {"notes": ["Within 1.5 eV of the Fermi level the density of states, per eV and atom and averaged over about 0.1 eV, is highest (2.17) at −1.10 eV. It stays above half of that from −1.53 to −0.73 eV, which reaches beyond those 1.5 eV. Within 1.5 eV of the Fermi level it is lowest (0.11) at the upper end of that range.", "The remaining notes are on the crystal's structure and ground state.", "The crystal lies 37 meV per atom above another structure of this formula, one from Alexandria in space group Cmmm."]}, "run_times": {"this_property": ["Our DFT code, r²SCAN single point with density of states (4 atoms, 9×9×9 k-mesh, 17×17×17 k-mesh for the density of states): 25 s on 4 vCPUs (Intel Xeon)."]}}